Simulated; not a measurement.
{"formula": "Ba4FeTi2O10", "space_group": "Cmce", "property": "lattice thermal conductivity", "of": {"temperature_K": 300}, "method": {"name": "the phonons' Boltzmann equation with three-phonon, four-phonon and isotope scattering but none by spins, and wave-like tunnelling between branches, on forces from r²SCAN+U", "program": "The DFT code, phono3py 4.13 and FourPhonon 1.3, with our own scripts for the force constants", "known_error": "In our test of r²SCAN near 300 K on 44 crystals that are bonded in three dimensions, it lay typically 13% above single crystals' measured values and 50% above polycrystals', and one in ten was off by a factor of 2. None of those was a metal or a magnet, or held hydrogen."}, "notes": ["The crystal is taken as perfectly ordered, and any mixing of its elements on one kind of site, as in a solid solution, would usually lower the conductivity, and greatly if their masses differ widely.", "The conductivity is a mean over directions, for the perfect lattice as it is at 0 K, whether or not that survives to this temperature.", "The force constants were fitted to the forces in 44 randomly displaced supercells, with Born charges found by perturbation theory with PBEsol+U, on the crystal as relaxed in that, with a U of 3.5 eV on Fe.", "The forces are those of the ferromagnetic state that was calculated, at 0 K. Heat that the spins carry is left out, and so is their scattering of phonons. That scattering would lower the lattice's part, above all where the spins are disordered. In our test at 300 K, MnF₂, MnO and MnTe, and NiO and Fe₂O₃ with a U, came out at 0.7 to 1.4 times their measured conductivities, but Cr₂O₃ at 3.4 times.", "The strongest bonds set the cubic forces' share, which says little of a loosely held atom.", "The carriers' medians are weighted by the heat that each mode carries, and that of the free path needn't be the product of the other two. These medians follow whichever modes still carry the heat, so more scattering can raise them.", "Branches are counted from the lowest at each wavevector.", "The phonons' mesh has 162 wavevectors, and a listed mode's share of the heat is that of all its equivalent wavevectors together. The modes nearest Γ also stand for the longer waves that the mesh misses, so their shares, and those of the lowest frequencies, depend on the mesh.", "Tunnelling between branches is in the conductivity, and is left out of the shares of the heat and of the medians.", "An element's sites are numbered in the order in which the structure lists them.", "The heat capacity and the diffusivity too are the vibrations' alone.", "Wavevectors q are in the reciprocal axes of the conventional cell.", "The remaining notes are on the crystal's structure and ground state.", "In our tests on oxides, the gap in r²SCAN with a U missed measured ones by 0.5 eV on average, and was about as often too wide as too narrow.", "r²SCAN+U can choose the wrong magnetic order, or give one to a crystal that really has none."], "caution": "The crystal's structure or ground state is in some doubt; see the notes after the results.", "values": {"conductivity_W_per_m_K": 1.9, "conductivity_by_axis_W_per_m_K": {"a": 2.2, "b": 1.4, "c": 2.1}, "isotopically_pure_conductivity_W_per_m_K": 1.9, "conductivity_in_100_nm_grains_W_per_m_K": 1.6, "conductivity_by_axis_within_one_100_nm_grain_W_per_m_K": {"a": 1.9, "b": 1.2, "c": 1.8}, "frequency_below_which_heat_is_carried_in_100_nm_grains_cm-1": {"50%": 68, "90%": 365}, "percent_of_heat_by_the_lowest_three_branches_in_100_nm_grains": 44, "lattice_thermal_diffusivity_mm2_per_s": 0.83, "isochoric_heat_capacity_MJ_per_m3_K": 2.29, "heat_carriers": {"median_free_path_nm": 12, "median_speed_km_per_s": 2.5, "median_lifetime_ps": 4.8, "percent_of_heat_capacity_that_carries_half_the_heat": 0.75}, "frequency_below_which_heat_is_carried_cm-1": {"50%": 52, "90%": 332}, "percent_of_heat_by_frequency_cm-1": {"0 to 50": 48, "50 to 100": 23, "100 to 150": 7, "150 to 200": 6, "200 to 250": 2, "250 to 300": 2, "300 to 350": 3, "350 to 400": 2, "400 to 450": 2, "450 to 500": 1, "over 500": 4}, "percent_of_heat_by_branch": {"1": 21, "2": 21, "3": 11, "4": 3, "5": 2, "6": 3, "7 to 102": 39}, "modes_that_carry_the_most_heat": [{"branch": 1, "at": "q = (0, 0, 1/3)", "equivalent_wavevectors": 2, "frequency_cm-1": 26, "speed_km_per_s": 2.8, "lifetime_ps": 26, "percent_of_heat": 3.3}, {"branch": 1, "at": "q = (1/9, 0, 0)", "equivalent_wavevectors": 2, "frequency_cm-1": 18, "speed_km_per_s": 2.7, "lifetime_ps": 44, "percent_of_heat": 3.1}, {"branch": 3, "at": "q = (0, 0, 1/3)", "equivalent_wavevectors": 2, "frequency_cm-1": 41, "speed_km_per_s": 3.7, "lifetime_ps": 14, "percent_of_heat": 3.1}, {"branch": 1, "at": "q = (0, 1/3, 0)", "equivalent_wavevectors": 2, "frequency_cm-1": 23, "speed_km_per_s": 2.8, "lifetime_ps": 27, "percent_of_heat": 2.9}, {"branch": 2, "at": "q = (0, 1/3, 1/3)", "equivalent_wavevectors": 4, "frequency_cm-1": 34, "speed_km_per_s": 2.8, "lifetime_ps": 15, "percent_of_heat": 2.8}, {"branch": 1, "at": "q = (1/9, 1/3, 1/3)", "equivalent_wavevectors": 8, "frequency_cm-1": 38, "speed_km_per_s": 2.5, "lifetime_ps": 11, "percent_of_heat": 2.7}, {"branch": 2, "at": "q = (1/9, 0, 0)", "equivalent_wavevectors": 2, "frequency_cm-1": 18, "speed_km_per_s": 2.8, "lifetime_ps": 33, "percent_of_heat": 2.6}, {"branch": 3, "at": "q = (1/9, 0, 0)", "equivalent_wavevectors": 2, "frequency_cm-1": 37, "speed_km_per_s": 5.5, "lifetime_ps": 8.5, "percent_of_heat": 2.5}], "heat_capacity_weighted_anharmonic_linewidth_percent_of_frequency": 2.9, "cubic_forces_at_classical_thermal_displacements_percent_of_harmonic": 15, "four_phonon_percent_of_heat_carrying_phonons_scattering": 14, "tunnelling_percent_of_conductivity": 24}, "structure": {"cell": {"a": 5.778, "b": 13.341, "c": 12.882}, "sites": [["Ba", "8f", 0, 0.034, 0.362], ["Ba", "8f", 0, 0.2379, 0.1013], ["Fe", "4a", 0, 0, 0], ["Ti", "8f", 0, 0.1318, 0.8476], ["O", "8e", 0.25, 0.3815, 0.25], ["O", "8f", 0, 0.036, 0.1402], ["O", "8f", 0, 0.2336, 0.3577], ["O", "16g", 0.221, 0.1026, 0.9651]], "relaxed_in": "r²SCAN+U (U = 2.5 eV on Fe and 1.4 eV on Ti)", "starting_structure": "a guess, made by putting other elements into another crystal's structure, and relaxing or resizing it with learned potentials"}, "ground_state": {"method": "r²SCAN+U", "program": "dft", "energy_above_hull_meV_per_atom": 8, "magnetic_order": "ferromagnetic", "kind_of_order_is_decided_in_this_method": false}, "notes_on_the_results": {"notes": ["The conductivity would be 17% higher without four-phonon scattering, and unchanged in the relaxation-time approximation.", "Our own correction for the longest sound waves, which phono3py's mesh samples poorly, gives 12% of the conductivity.", "The grains' walls are taken to scatter every phonon. The conductivity in grains includes 0.46 W/(m K) of tunnelling, which was calculated again with the walls' scattering added to the modes' widths. The values by axis within one grain include tunnelling.", "Tunnelling isn't calculated again for the mean values without four-phonon scattering and with one isotope of each element, but is held at 0.46 W/(m K).", "By the fitted force constants, the lowest optical mode at Γ is 57 cm⁻¹, moving the atoms mostly along c, with 83% of its kinetic energy on Ba (79% on Ba2) and 17% on O (15% on O3); and the lowest mode of the waves that double the cell, at q = (0, 0, 1/2), is 37 cm⁻¹, moving the atoms mostly along a, with 68% of its kinetic energy on Ba (35% on Ba2 and 33% on Ba1), 16% on O and 11% on Ti. Under 40 cm⁻¹ the fit can be off by tens of cm⁻¹, and can hide a weak instability. A mode can be low because its atoms are heavy, so these shares needn't show which atom is held most loosely.", "A separate calculation of its harmonic spectrum, by frozen waves, found no imaginary mode at its own wavevectors.", "The remaining notes are on the crystal's structure and ground state.", "The magnetic order is undecided, since the lowest states are too close to rank with confidence.", "The gap depends on the order: in r²SCAN+U and on the same k-points, another state, with opposed spins and no net moment, has a gap that is 0.11 eV wider."]}, "run_times": {"this_property": ["Drawing of randomly displaced supercells: 3 s on 4 vCPUs (AMD EPYC).", "r²SCAN+U single point, 48 runs (spin-polarised): from 53 s (102 atoms, 3 k-points) to 7.7 min (170 atoms, 4 k-points) on 16 vCPUs, summing to 2.1 h.", "PBEsol+U single point, 2 runs (34 atoms, 24 k-points, spin-polarised): 65 to 79 s each on 4 vCPUs (Intel Xeon).", "PBEsol+U single point (34 atoms, 80 k-points, spin-polarised): 34 s on 16 vCPUs (Intel Xeon).", "PBEsol+U search for the lowest filling of the orbitals (34 atoms, 12 k-points, spin-polarised, light settings): 7.4 min on 4 vCPUs (Intel Xeon).", "PBEsol+U relaxation (34 atoms, 24 k-points, spin-polarised, 7 steps): 60 s on 16 vCPUs (Intel Xeon).", "PBEsol+U single point with band energies, 2 runs (34 atoms, 80 k-points, spin-polarised): 62 s (bands at 50 k-points) and 71 s (bands at 19 k-points) on 16 vCPUs (Intel Xeon).", "PBEsol+U DFPT permittivity and Born charges with their ground state (34 atoms, 40 k-points, further k-points of its own for the field's response, spin-polarised): 5.2 min on 16 vCPUs (Intel Xeon).", "phono3py and FourPhonon, phonon Boltzmann transport with three-phonon scattering and randomly sampled four-phonon processes, after a fit of force constants to given forces (34 atoms, 162 three-phonon q-points): 7.4 min on 16 vCPUs (AMD EPYC).", "Together these used 39 vCPU-hours."]}}